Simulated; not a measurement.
{"material": "Ni(001) on K-ended KMgF₃(001) (cubic perovskite structure)", "family": "metal films on oxides and halides", "design": {"metal": "Ni(001)", "substrate": "KMgF3(001):K"}, "interface": "Ni(001) on K-ended KMgF₃(001) (cubic perovskite structure)", "metal_structure": "fcc", "model": "A clean film on a clean face, at 0 K. It is strained to a common cell with at least six of its atoms to a layer, and never to a smaller one or a multiple of that, even where the two lattices match, so it usually meets the face at many different sites. The work of adhesion is the work to part them, or twice the metal's surface energy if that is less. The contact angle follows from it by the Young–Dupré equation.", "method": "r²SCAN+rVV10 with PAW at 450 eV, in the DFT code. The learned potential PET-MAD searched for the face's reconstruction and the film's placing, and DFT relaxed the lowest that it found, with the ceramic's lower half held and the film's outer layers rigid. There is no dipole correction. Each material's crystal and surface energy, and an insulator's band edges, were calculated once beforehand, and aren't among this design's timed runs.", "check_against_measurements": {"summary": "The work of adhesion was compared with published wetting, mostly read at second hand (Harding 1970, Ogino 1973, Li 1992, Gladkikh 2015, and others). Nearly all is of liquid drops, whose works were divided by 0.78, the median ratio of the liquids' measured tensions to the calculated surface energies. On 46 pairs, changes were 0.73 J/m² off, against 0.84 for predicting none, but changes of substrate alone were no better than predicting none, and Fe, Co and Ni on silica came out about 1 J/m² too low. So the least change is supported only for a change of metal. A single contact angle, fitted to all pairs, does better, at 0.60. Pairs that reacted in the laboratory were left out, though some are allowed here, such as Ti on MgO. The angle was not scored, and the height and the barrier are unchecked. Three pairs that were found later, on Y₂O₃ and BaTiO₃, were missed by 0.4 to 0.6 J/m², and leave those figures nearly as they are. Only 16 of the listed crystals were compared, so the rest are unchecked, as are films of Sb, Bi and compounds.", "properties": {"work of adhesion": {"bar": "missed, with an error in a change of 0.73 J/m² where at most 0.45 was allowed, and 73% of signs right where 80% were needed", "least_change_taken_as_resolved": "0.8 J/m²"}}, "failed": {"a work of adhesion's change between two substrates": "an error in a change of 0.68 J/m², against a bar of 0.45 and 0.60 for predicting no change"}}, "warnings": ["This face's ending names its highest atoms, or an ionic crystal's highest cation, which needn't make up its whole outer plane.", "The pair was screened for reactions by a potential with no spin, which can miss this metal's."], "work_of_adhesion_J_per_m2": 0.34, "work_to_part_J_per_m2": 0.34, "work_to_part_before_sides_relax_J_per_m2": 0.35, "work_to_part_by_PET_MAD_J_per_m2": 0.09, "given_back_as_sides_relax_J_per_m2": {"film": 0.01, "ceramic": 0.01}, "contact_angle_degrees": 152, "metal_surface_energy_J_per_m2": 2.91, "ceramic_surface_energy_mean_of_both_faces_J_per_m2": 0.71, "in_the_top_angstrom_of_a_cell_of_the_bare_face": "1 F and 1 K", "area_angstrom2": 78.5, "film_principal_strains": [0.0025, 0.0025], "angle_as_laid_between_film_shortest_in_plane_bond_and_face_shortest_repeat_degrees": 29.7, "k_mesh": [3, 3, 1], "electron_barrier_with_HSE06_edges_eV": 5.53, "ceramic_HSE06_gap_on_its_mesh_eV": 9.72, "barrier_range_over_the_middle_atoms_eV": 0.18, "barrier_definition": "The bulk's HSE06 conduction edge, lined up on the electrostatic potential at the slab's middle atoms, less the slab's r²SCAN+rVV10 Fermi level. The range is the span of those atoms' line-ups. That span is between single sites of a thin, relaxed slab, and isn't the mean's error. In 173 test designs the innermost atoms alone moved the mean by at most about 0.25 eV.", "bulk_HSE06_and_r2SCAN_edges_seconds_on_16_CPUs": 21, "crystals": ["KMgF₃ is indexed in Pm-3m, with a = 3.962 Å, as DFT relaxed it. It started from the Crystallography Open Database's entry 9006966, which PET-MAD relaxed first."], "structure_relaxed_by_PET_MAD": {"cell_angstrom": [[3.962, 7.924, 0.0], [-7.924, 3.962, 0.0], [0.0, 0.0, 29.276]], "elements": ["K", "K", "K", "K", "K", "F", "F", "F", "F", "F", "Mg", "Mg", "Mg", "Mg", "Mg", "F", "F", "F", "F", "F", "F", "F", "F", "F", "F", "K", "K", "K", "K", "K", "F", "F", "F", "F", "F", "Mg", "Mg", "Mg", "Mg", "Mg", "F", "F", "F", "F", "F", "F", "F", "F", "F", "F", "K", "K", "K", "K", "K", "F", "F", "F", "F", "F", "Mg", "Mg", "Mg", "Mg", "Mg", "F", "F", "F", "F", "F", "F", "F", "F", "F", "F", "Ni", "Ni", "Ni", "Ni", "Ni", "Ni", "Ni", "Ni", "Ni", "Ni", "Ni", "Ni", "Ni", "Ni", "Ni", "Ni", "Ni", "Ni", "Ni", "Ni", "Ni", "Ni", "Ni", "Ni", "Ni", "Ni", "Ni", "Ni", "Ni", "Ni", "Ni", "Ni", "Ni", "Ni", "Ni", "Ni", "Ni", "Ni", "Ni", "Ni", "Ni", "Ni", "Ni", "Ni", "Ni", "Ni", "Ni", "Ni", "Ni", "Ni", "Ni", "Ni"], "positions_angstrom": [[-3.947, 3.968, 15.428], [-3.969, 7.914, 15.426], [-7.924, 3.972, 15.432], [-0.003, 3.954, 15.438], [0.012, 7.922, 15.429], [-1.971, 1.976, 15.487], [-1.99, 5.939, 15.491], [-1.975, 9.904, 15.521], [-5.933, 5.943, 15.49], [1.99, 5.958, 15.498], [-1.978, 1.982, 13.519], [-1.978, 5.944, 13.523], [-1.978, 9.906, 13.535], [-5.94, 5.944, 13.521], [1.985, 5.945, 13.526], [-3.961, 1.982, 13.491], [-3.96, 5.944, 13.478], [-3.957, 9.905, 13.494], [0.004, 1.982, 13.483], [0.003, 5.944, 13.492], [-1.978, 3.962, 13.484], [-1.978, 7.926, 13.497], [-5.941, 3.96, 13.492], [1.982, 3.964, 13.492], [1.984, 7.925, 13.482], [-3.961, 3.96, 11.527], [-3.959, 7.924, 11.527], [0.003, -0.003, 11.527], [0.003, 3.962, 11.528], [0.002, 7.923, 11.528], [-1.982, 1.982, 11.512], [-1.978, 5.946, 11.513], [-1.981, 9.904, 11.517], [-5.943, 5.943, 11.512], [1.983, 5.942, 11.514], [-1.981, 1.981, 9.528], [-1.981, 5.943, 9.528], [-1.981, 9.905, 9.528], [-5.943, 5.943, 9.528], [1.981, 5.943, 9.528], [-3.962, 1.981, 9.528], [-3.962, 5.943, 9.528], [-3.962, 9.905, 9.528], [0.0, 1.981, 9.528], [0.0, 5.943, 9.528], [-1.981, 3.962, 9.528], [-1.981, 7.924, 9.528], [-5.943, 3.962, 9.528], [1.981, 3.962, 9.528], [1.981, 7.924, 9.528], [-3.962, 3.962, 7.5], [-3.962, 7.924, 7.5], [-7.924, 3.962, 7.5], [0.0, 3.962, 7.5], [0.0, 7.924, 7.5], [-1.981, 1.981, 7.549], [-1.981, 5.943, 7.549], [-1.981, 9.905, 7.549], [-5.943, 5.943, 7.549], [1.981, 5.943, 7.549], [-1.981, 1.981, 5.614], [-1.981, 5.943, 5.614], [-1.981, 9.905, 5.614], [-5.943, 5.943, 5.614], [1.981, 5.943, 5.614], [-3.962, 1.981, 5.5], [-3.962, 5.943, 5.5], [-3.962, 9.905, 5.5], [0.0, 1.981, 5.5], [0.0, 5.943, 5.5], [-1.981, 3.962, 5.5], [-1.981, 7.924, 5.5], [-5.943, 3.962, 5.5], [-5.943, 7.924, 5.5], [1.981, 7.924, 5.5], [-0.235, 16.435, 18.691], [-3.284, 11.87, 18.69], [-5.412, 10.644, 18.639], [-2.364, 15.226, 18.662], [-4.496, 13.998, 18.656], [-6.638, 12.781, 18.658], [-8.766, 11.561, 18.686], [-3.593, 17.356, 18.669], [-5.724, 16.131, 18.663], [-7.852, 14.915, 18.681], [-2.064, 9.735, 18.601], [-6.942, 18.271, 18.651], [-1.153, 13.082, 18.652], [-2.52, 8.064, 20.319], [-1.608, 11.404, 20.319], [-3.737, 10.189, 20.319], [-0.69, 14.757, 20.322], [-2.828, 13.548, 20.323], [-4.964, 12.319, 20.32], [-7.088, 11.108, 20.321], [-1.915, 16.897, 20.323], [-4.046, 15.676, 20.319], [-6.176, 14.457, 20.322], [-8.32, 13.24, 20.319], [-5.268, 17.807, 20.324], [-7.403, 16.594, 20.32], [-0.237, 16.438, 22.043], [-3.284, 11.866, 22.043], [-5.418, 10.647, 22.043], [-2.37, 15.218, 22.043], [-4.504, 13.999, 22.043], [-6.637, 12.78, 22.043], [-8.77, 11.561, 22.043], [-3.589, 17.352, 22.043], [-5.723, 16.133, 22.043], [-7.856, 14.914, 22.043], [-2.065, 9.732, 22.043], [-6.942, 18.266, 22.043], [-1.151, 13.085, 22.043], [-2.522, 8.056, 23.776], [-1.608, 11.409, 23.776], [-3.742, 10.19, 23.776], [-0.694, 14.761, 23.776], [-2.827, 13.542, 23.776], [-4.961, 12.323, 23.776], [-7.094, 11.104, 23.776], [-1.913, 16.895, 23.776], [-4.046, 15.676, 23.776], [-6.18, 14.456, 23.776], [-8.313, 13.237, 23.776], [-5.265, 17.809, 23.776], [-7.399, 16.59, 23.776]]}, "structure_relaxed_by_DFT": {"cell_angstrom": [[3.962, 7.924, 0.0], [-7.924, 3.962, 0.0], [0.0, 0.0, 29.276]], "elements": ["K", "K", "K", "K", "K", "F", "F", "F", "F", "F", "Mg", "Mg", "Mg", "Mg", "Mg", "F", "F", "F", "F", "F", "F", "F", "F", "F", "F", "K", "K", "K", "K", "K", "F", "F", "F", "F", "F", "Mg", "Mg", "Mg", "Mg", "Mg", "F", "F", "F", "F", "F", "F", "F", "F", "F", "F", "K", "K", "K", "K", "K", "F", "F", "F", "F", "F", "Mg", "Mg", "Mg", "Mg", "Mg", "F", "F", "F", "F", "F", "F", "F", "F", "F", "F", "Ni", "Ni", "Ni", "Ni", "Ni", "Ni", "Ni", "Ni", "Ni", "Ni", "Ni", "Ni", "Ni", "Ni", "Ni", "Ni", "Ni", "Ni", "Ni", "Ni", "Ni", "Ni", "Ni", "Ni", "Ni", "Ni", "Ni", "Ni", "Ni", "Ni", "Ni", "Ni", "Ni", "Ni", "Ni", "Ni", "Ni", "Ni", "Ni", "Ni", "Ni", "Ni", "Ni", "Ni", "Ni", "Ni", "Ni", "Ni", "Ni", "Ni", "Ni", "Ni"], "positions_angstrom": [[-3.954, 3.966, 15.406], [-3.966, 7.92, 15.407], [-7.927, 3.97, 15.404], [-0.001, 3.961, 15.401], [0.005, 7.919, 15.407], [-1.974, 1.971, 15.513], [-2.0, 5.94, 15.518], [-1.984, 9.895, 15.552], [-5.93, 5.948, 15.52], [1.984, 5.96, 15.522], [-1.981, 1.98, 13.527], [-1.983, 5.943, 13.53], [-1.981, 9.904, 13.543], [-5.941, 5.943, 13.531], [1.982, 5.945, 13.531], [-3.964, 1.981, 13.516], [-3.963, 5.943, 13.497], [-3.96, 9.905, 13.515], [0.002, 1.981, 13.505], [-0.001, 5.943, 13.512], [-1.98, 3.961, 13.505], [-1.98, 7.925, 13.513], [-5.943, 3.959, 13.519], [1.98, 3.964, 13.51], [1.981, 7.924, 13.498], [-3.963, 3.961, 11.508], [-3.961, 7.925, 11.508], [0.002, -0.001, 11.508], [0.0, 3.962, 11.507], [-0.001, 7.925, 11.508], [-1.983, 1.982, 11.524], [-1.979, 5.945, 11.525], [-1.981, 9.906, 11.53], [-5.944, 5.941, 11.525], [1.982, 5.942, 11.526], [-1.981, 1.981, 9.528], [-1.981, 5.943, 9.528], [-1.981, 9.905, 9.528], [-5.943, 5.943, 9.528], [1.981, 5.943, 9.528], [-3.962, 1.981, 9.528], [-3.962, 5.943, 9.528], [-3.962, 9.905, 9.528], [0.0, 1.981, 9.528], [0.0, 5.943, 9.528], [-1.981, 3.962, 9.528], [-1.981, 7.924, 9.528], [-5.943, 3.962, 9.528], [1.981, 3.962, 9.528], [1.981, 7.924, 9.528], [-3.962, 3.962, 7.5], [-3.962, 7.924, 7.5], [-7.924, 3.962, 7.5], [0.0, 3.962, 7.5], [0.0, 7.924, 7.5], [-1.981, 1.981, 7.549], [-1.981, 5.943, 7.549], [-1.981, 9.905, 7.549], [-5.943, 5.943, 7.549], [1.981, 5.943, 7.549], [-1.981, 1.981, 5.614], [-1.981, 5.943, 5.614], [-1.981, 9.905, 5.614], [-5.943, 5.943, 5.614], [1.981, 5.943, 5.614], [-3.962, 1.981, 5.5], [-3.962, 5.943, 5.5], [-3.962, 9.905, 5.5], [0.0, 1.981, 5.5], [0.0, 5.943, 5.5], [-1.981, 3.962, 5.5], [-1.981, 7.924, 5.5], [-5.943, 3.962, 5.5], [-5.943, 7.924, 5.5], [1.981, 7.924, 5.5], [-0.237, 16.435, 18.625], [-3.284, 11.877, 18.626], [-5.411, 10.647, 18.57], [-2.366, 15.228, 18.597], [-4.497, 14.002, 18.598], [-6.639, 12.787, 18.592], [-8.762, 11.56, 18.62], [-3.593, 17.355, 18.606], [-5.719, 16.133, 18.606], [-7.845, 14.922, 18.62], [-2.062, 9.737, 18.525], [-6.935, 18.273, 18.58], [-1.15, 13.084, 18.583], [-2.517, 8.067, 20.261], [-1.605, 11.408, 20.262], [-3.733, 10.192, 20.26], [-0.684, 14.761, 20.265], [-2.824, 13.549, 20.27], [-4.961, 12.32, 20.264], [-7.086, 11.112, 20.265], [-1.911, 16.9, 20.269], [-4.041, 15.679, 20.267], [-6.174, 14.46, 20.273], [-8.317, 13.243, 20.262], [-5.263, 17.812, 20.273], [-7.4, 16.598, 20.265], [-0.233, 16.441, 22.031], [-3.281, 11.87, 22.031], [-5.414, 10.65, 22.031], [-2.366, 15.222, 22.031], [-4.5, 14.003, 22.031], [-6.633, 12.784, 22.031], [-8.767, 11.565, 22.031], [-3.586, 17.356, 22.031], [-5.719, 16.136, 22.031], [-7.852, 14.917, 22.031], [-2.062, 9.736, 22.031], [-6.938, 18.27, 22.031], [-1.147, 13.089, 22.031], [-2.519, 8.06, 23.764], [-1.604, 11.412, 23.764], [-3.738, 10.193, 23.764], [-0.69, 14.765, 23.764], [-2.824, 13.546, 23.764], [-4.957, 12.327, 23.764], [-7.09, 11.108, 23.764], [-1.909, 16.898, 23.764], [-4.043, 15.679, 23.764], [-6.176, 14.46, 23.764], [-8.31, 13.241, 23.764], [-5.262, 17.813, 23.764], [-7.395, 16.594, 23.764]]}, "run_times": ["search of a film's placings with PET-MAD (127 atoms): 146 s on 16 vCPUs (AMD EPYC).", "r²SCAN+rVV10 relaxation of a slab (127 atoms): 407 s on 60 vCPUs (Intel Xeon).", "r²SCAN+rVV10 relaxation of a slab, 4 runs (52 to 75 atoms): 45 to 232 s each on 16 vCPUs (AMD EPYC, Intel Xeon).", "r²SCAN+rVV10 levels of a slab (127 atoms): 160 s on 60 vCPUs (Intel Xeon)."]}